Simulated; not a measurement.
{"formula": "Na4Y3PuSe8", "space_group": "R-3m", "property": "Bader charges", "method": {"name": "r²SCAN+rVV10, with Bader's analysis of the density", "program": "our DFT code", "known_error": "In our tests on over 100 crystals, our DFT code's and VASP's mean charges of an element differed by 0.01 e in the median, and by about 0.3 e at most, in perchlorates, where our DFT code's match a calculation with all the electrons."}, "notes": ["A Bader charge is not an oxidation state: in a salt it's usually smaller, and in an alloy it also counts how the atoms share the space.", "Our own script averages the atoms' charges, and gives any maximum of the density on a bond between two like atoms of a non-metal or metalloid to those atoms.", "The values leave out spin–orbit coupling.", "The remaining notes are on the crystal's structure and ground state.", "A partly filled 5f shell has several states in r²SCAN, and a calculation can end in one that is up to 0.1 eV per atom above the lowest, with another gap and another ranking of the magnetic orders.", "r²SCAN puts the filled 5f levels of plutonium too high and the empty ones too low, so the real gap may be much wider than r²SCAN's.", "With spin–orbit coupling a gap in r²SCAN+rVV10 is usually too narrow, so it needn't be nearer the real one than the gap without.", "r²SCAN+rVV10 can choose the wrong magnetic order, or give one to a crystal that really has none."], "caution": "The crystal's structure or ground state is in some doubt; see the notes after the results.", "values": {"mean_charges_e": {"Na": 0.86, "Y": 1.97, "Pu": 1.73, "Se": -1.38}, "mean_basin_volumes_Å3": {"Na": 9.5, "Y": 15.1, "Pu": 21.1, "Se": 37.8}}, "structure": {"cell": {"a": 8.285, "c": 20.56}, "sites": [["Na", "3a", 0, 0, 0], ["Na", "9e", 0.5, 0, 0], ["Y", "9d", 0.5, 0, 0.5], ["Pu", "3b", 0, 0, 0.5], ["Se", "6c", 0, 0, 0.2444], ["Se", "18h", 0.1642, 0.8358, 0.0885]], "relaxed_in": "r²SCAN+rVV10", "starting_structure": "a calculated one from the Alexandria database"}, "ground_state": {"method": "r²SCAN+rVV10", "program": "our DFT code", "energy_above_hull_meV_per_atom": 1, "magnetic_order": "antiferromagnetic"}, "notes_on_the_results": {"notes": ["The remaining notes are on the crystal's structure and ground state.", "The ground state's moments on plutonium are the spins alone, without the orbital moments that spin–orbit coupling brings. The real moments on plutonium, and their order, may be quite different, or they may vanish.", "The ground state's band edges weren't searched for again with spin–orbit coupling, so its gap with that may be too wide."]}, "run_times": {"this_property": ["Our DFT code, r²SCAN+rVV10 single point with Bader charges (32 atoms, 64 k-points, spin-polarised): 7.3 min on 16 vCPUs (Intel Xeon)."]}}